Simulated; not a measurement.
{"formula": "YMgO", "space_group": "Cmce", "property": "optical response and colour of a metal", "method": {"name": "r²SCAN", "program": "dft", "known_error": "In our tests on 21 metals, its reflectance near 633 nm missed the measured one by 4 percentage points in the median, but by 19 to 28 in copper, TiN and AuAl₂, and in an earlier test by 38 in VN."}, "notes": ["The spectrum is that of independent particles, without local fields or spin–orbit coupling. The free electrons' damping isn't calculated, but taken as 0.1 eV. The transitions between bands are smeared by 0.1 eV, and their lifetimes, which would smooth peaks and dips, are left out.", "The lowest plasmon is taken as the first energy at which ε₁ rises through zero with an ε₂ under 2, or under 5 if that zero is sharp. The strongest peak of energy loss can lie far higher."], "caution": "The crystal's structure or ground state is in some doubt; see the notes after the results.", "structure": {"cell": {"a": 15.836, "b": 5.633, "c": 5.65}, "sites": [["Y", "8d", 0.185, 0, 0], ["Mg", "8f", 0, 0.1838, 0.3257], ["O", "8e", 0.25, 0.2496, 0.25]], "relaxed_in": "r²SCAN", "starting_structure": "a calculated one from the Alexandria database"}, "values": {"unscreened_plasma_energy_of_free_electrons_eV": 2.35, "least_unscreened_plasma_energy_over_polarisations_eV": 0.33, "polarisation_of_plasmon_and_onset": "along b", "lowest_plasmon_eV": 4.18, "interband_onset_eV": null, "width_of_clear_window_above_plasmon_eV": 0.15, "reflectance_percent": {"450 nm": 70, "550 nm": 70, "633 nm": 71, "650 nm": 71}, "permittivity_at_633_nm": {"ε1": -3.2, "ε2": 4.9}, "interband_ε2": {"0.5 eV": 54, "0.75 eV": 73, "1 eV": 44, "1.25 eV": 15, "1.5 eV": 7.6, "2 eV": 5.0, "3 eV": 6.8, "5 eV": 1.8}, "plasmonic_quality_−ε1/ε2_at_633_nm": 0.66, "colour_CIELAB": {"L*": 87, "a*": 0, "b*": 0, "C*": 1}, "sunlight_absorbed_by_an_opaque_piece_percent": 32, "daylight_through_a_10_nm_film_percent": 42, "width_of_hyperbolic_range_eV": 1.29, "absorption_of_a_small_sphere_in_water_um2_per_um3": {"400 to 700 nm": 50, "700 to 1350 nm": 2.0}, "mean_interband_ε2_from_800_to_2500_nm": 43}, "ground_state": {"method": "r²SCAN", "program": "dft", "energy_above_hull_meV_per_atom": 66, "magnetic_order": "none"}, "notes_on_the_results": {"notes": ["A reflectance is a flat surface's at normal incidence, and the colour is that of its mirror reflection in daylight. They and ε are means over polarisations. The film is free-standing, and the sunlight is AM1.5G. The sphere is far smaller than the wavelength, and a value for a range is a mean over photon energy.", "The crystal is so anisotropic that the film is calculated from the whole tensor of ε, and not from its mean. The film's value is the daylight that passes through flat grains which are much wider than the wavelength, averaged over all their orientations, for unpolarised light that falls face on. A single crystal 10 nm thick would pass 36 to 58%, depending on its orientation. A film whose grains are far smaller than its thickness would pass 39%, by Bruggeman's effective medium. We haven't tested either model of the grains against a measured film, and grains of a size between them can give a value outside both.", "The free electrons' plasma energy is 2.35 eV (0.3 along a, 3.0 along b and 2.8 along c). The plasmon is given for light polarised along b, where the crystal conducts best. That polarisation's ε₁ first rises through zero at 0.33 eV, but with an ε₂ of 62 that is too damped to count as a plasmon. The lowest zero that is sharp, or has little loss, is the plasmon at 4.18 eV. By axis, the lowest plasmons are: 6.45 eV (a zero at 3.40 eV is too damped) along a, 4.18 eV (a zero at 0.33 eV is too damped) along b and 4.19 eV (a zero at 0.32 eV is too damped) along c.", "Up to 8 eV, the mean ε₂ of the transitions between bands has local peaks of 88 at 0.7 eV, 7.3 at 2.8 eV and 2.6 at 6.8 eV. For light polarised along b, the ε₂ of the transitions between bands is already over 1 at 0.3 eV, the lowest energy that is looked at, so no onset is given. But it falls under 1 higher up. Counting only energies below 5 eV, it stays there longest from 3.17 eV, and that stretch ends at 4.33 eV. It stays under 1 from the plasmon up to 4.33 eV, which is a clear window of 0.15 eV.", "At 633 nm, by axis, ε is 17 + 7.1i along a, −13 + 3.7i along b and −13 + 3.9i along c. Depending on the polarisation, it reflects 39% along a, 87% along b and 87% along c, a contrast of 48 points.", "Between 0.5 and 5 eV, a small sphere of it in water absorbs with its most prominent peak at 3.11 eV, where its cross-section for each volume is 206 μm² per μm³ and ε is −3.3 + 1.1i for the polarisation that absorbs most. The sphere's plasmon needs ε₁ near −3.5 and a small ε₂.", "From 1.01 eV to 2.30 eV the crystal is hyperbolic: ε₁ is negative for one polarisation and positive for another, and in both larger in size than ε₂. The loss matters least at 1.75 eV, where ε is 15 + 4.6i along a, −18 + 5.5i along b and −18 + 5.7i along c. Its lower end is set by the negative ε₁, and just beyond it ε is −60 + 62i along b. Its upper end is set by the positive ε₁, and just beyond it ε is 14 + 14i along a.", "The remaining notes are on the crystal's structure and ground state.", "The ground state's bands, in r²SCAN, touch or overlap only slightly, and that functional can close a real gap."]}, "run_times": {"this_property": ["r²SCAN single point with independent-particle optics (12 atoms, 240 k-points, 92 empty bands): 37 min on 4 vCPUs (AMD EPYC)."]}}